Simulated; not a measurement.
{"material": "Ni(001) on BaO(110) (rock salt structure)", "family": "metal films on oxides and halides", "design": {"metal": "Ni(001)", "substrate": "BaO(110)"}, "interface": "Ni(001) on BaO(110) (rock salt structure)", "metal_structure": "fcc", "model": "A clean film on a clean face, at 0 K. It is strained to a common cell with at least six of its atoms to a layer, and never to a smaller one or a multiple of that, even where the two lattices match, so it usually meets the face at many different sites. The work of adhesion is the work to part them, or twice the metal's surface energy if that is less. The contact angle follows from it by the Young–Dupré equation.", "method": "r²SCAN+rVV10 with PAW at 450 eV, in the DFT code. The learned potential PET-MAD searched for the face's reconstruction and the film's placing, and DFT relaxed the lowest that it found, with the ceramic's lower half held and the film's outer layers rigid. There is no dipole correction. Each material's crystal and surface energy, and an insulator's band edges, were calculated once beforehand, and aren't among this design's timed runs.", "check_against_measurements": {"summary": "The work of adhesion was compared with published wetting, mostly read at second hand (Harding 1970, Ogino 1973, Li 1992, Gladkikh 2015, and others). Nearly all is of liquid drops, whose works were divided by 0.78, the median ratio of the liquids' measured tensions to the calculated surface energies. On 46 pairs, changes were 0.73 J/m² off, against 0.84 for predicting none, but changes of substrate alone were no better than predicting none, and Fe, Co and Ni on silica came out about 1 J/m² too low. So the least change is supported only for a change of metal. A single contact angle, fitted to all pairs, does better, at 0.60. Pairs that reacted in the laboratory were left out, though some are allowed here, such as Ti on MgO. The angle was not scored, and the height and the barrier are unchecked. Three pairs that were found later, on Y₂O₃ and BaTiO₃, were missed by 0.4 to 0.6 J/m², and leave those figures nearly as they are. Only 16 of the listed crystals were compared, so the rest are unchecked, as are films of Sb, Bi and compounds.", "properties": {"work of adhesion": {"bar": "missed, with an error in a change of 0.73 J/m² where at most 0.45 was allowed, and 73% of signs right where 80% were needed", "least_change_taken_as_resolved": "0.8 J/m²"}}, "failed": {"a work of adhesion's change between two substrates": "an error in a change of 0.68 J/m², against a bar of 0.45 and 0.60 for predicting no change"}}, "warnings": ["A barrier below about 1 eV may be no barrier at all, since r²SCAN's Fermi level stops near its own conduction edge, which lies up to 0.8 eV below HSE06's.", "The pair was screened for reactions by a potential with no spin, which can miss this metal's."], "work_of_adhesion_J_per_m2": 1.53, "work_to_part_J_per_m2": 1.53, "work_to_part_before_sides_relax_J_per_m2": 2.38, "work_to_part_by_PET_MAD_J_per_m2": 1.22, "given_back_as_sides_relax_J_per_m2": {"film": 0.4, "ceramic": 0.45}, "contact_angle_degrees": 118, "metal_surface_energy_J_per_m2": 2.91, "ceramic_surface_energy_mean_of_both_faces_J_per_m2": 1.03, "first_layer_above_highest_ceramic_atom_angstrom": 1.77, "first_layer_to_nearest_ceramic_atom": {"Ni–Ba": {"least_angstrom": 2.66, "mean_angstrom": 3.13, "film_atoms": 18, "film_atoms_near_the_least": 8, "near_means_within_angstrom": 0.35}, "Ni–O": {"least_angstrom": 1.9, "mean_angstrom": 2.79, "film_atoms": 18, "film_atoms_near_the_least": 7, "near_means_within_angstrom": 0.35}}, "in_the_top_angstrom_of_a_cell_of_the_bare_face": "1 Ba and 1 O", "area_angstrom2": 107.6, "film_principal_strains": [0.0275, -0.0313], "angle_as_laid_between_film_shortest_in_plane_bond_and_face_shortest_repeat_degrees": 7.3, "k_mesh": [4, 2, 1], "electron_barrier_with_HSE06_edges_eV": 0.72, "ceramic_HSE06_gap_on_its_mesh_eV": 3.27, "barrier_range_over_the_middle_atoms_eV": 0.65, "barrier_definition": "The bulk's HSE06 conduction edge, lined up on the electrostatic potential at the slab's middle atoms, less the slab's r²SCAN+rVV10 Fermi level. The range is the span of those atoms' line-ups. That span is between single sites of a thin, relaxed slab, and isn't the mean's error. In 173 test designs the innermost atoms alone moved the mean by at most about 0.25 eV.", "bulk_HSE06_and_r2SCAN_edges_seconds_on_16_CPUs": 16, "structure_relaxed_by_PET_MAD": {"cell_angstrom": [[3.902, 5.518, 0.0], [-11.705, 11.035, 0.0], [0.0, 0.0, 26.053]], "elements": ["Ba", "Ba", "Ba", "Ba", "Ba", "O", "O", "O", "O", "O", "Ba", "Ba", "Ba", "Ba", "Ba", "O", "O", "O", "O", "O", "Ba", "Ba", "Ba", "Ba", "Ba", "O", "O", "O", "O", "O", "Ba", "Ba", "Ba", "Ba", "Ba", "O", "O", "O", "O", "O", "Ba", "Ba", "Ba", "Ba", "Ba", "O", "O", "O", "O", "O", "Ni", "Ni", "Ni", "Ni", "Ni", "Ni", "Ni", "Ni", "Ni", "Ni", "Ni", "Ni", "Ni", "Ni", "Ni", "Ni", "Ni", "Ni", "Ni", "Ni", "Ni", "Ni", "Ni", "Ni", "Ni", "Ni", "Ni", "Ni", "Ni", "Ni", "Ni", "Ni", "Ni", "Ni", "Ni", "Ni", "Ni", "Ni", "Ni", "Ni", "Ni", "Ni", "Ni", "Ni", "Ni", "Ni", "Ni", "Ni", "Ni", "Ni", "Ni", "Ni", "Ni", "Ni", "Ni", "Ni", "Ni", "Ni", "Ni", "Ni", "Ni", "Ni", "Ni", "Ni", "Ni", "Ni", "Ni", "Ni", "Ni", "Ni", "Ni", "Ni"], "positions_angstrom": [[-5.854, 13.855, 5.5], [-1.952, 8.338, 5.5], [-5.854, 8.338, 5.5], [1.949, 2.82, 5.5], [-1.952, 2.82, 5.5], [-5.854, 10.718, 5.7], [-1.952, 5.201, 5.7], [-1.952, 10.718, 5.7], [-9.756, 10.718, 5.7], [1.949, 5.201, 5.7], [-7.805, 11.044, 7.325], [-3.903, 5.526, 7.325], [-3.903, 11.044, 7.325], [-0.001, 0.008, 7.325], [-0.001, 5.526, 7.325], [-7.805, 13.78, 7.235], [-3.903, 8.262, 7.235], [-7.805, 8.262, 7.235], [-0.002, 2.745, 7.235], [-0.002, 8.262, 7.235], [-5.852, 13.794, 9.32], [-1.951, 8.277, 9.32], [-5.852, 8.277, 9.32], [1.951, 2.759, 9.32], [-1.951, 2.759, 9.32], [-5.852, 11.036, 9.32], [-1.951, 5.518, 9.32], [-5.852, 5.518, 9.32], [-9.754, 11.036, 9.32], [1.951, 5.518, 9.32], [-7.789, 10.995, 11.253], [-3.831, 5.59, 11.217], [-3.912, 11.082, 11.262], [-0.074, -0.065, 11.219], [0.004, 5.524, 11.528], [-7.811, 13.736, 11.158], [-3.897, 8.34, 11.162], [-7.804, 8.277, 11.158], [-0.022, 2.706, 11.241], [0.022, 8.326, 11.241], [-5.863, 13.713, 13.011], [-1.955, 8.528, 13.014], [-5.851, 8.376, 13.015], [1.952, 2.51, 13.014], [-1.953, 2.773, 13.056], [-5.857, 11.047, 13.114], [-2.101, 5.871, 13.096], [-2.185, 11.31, 13.648], [-9.517, 10.775, 13.651], [2.103, 5.16, 13.11], [0.843, 14.338, 15.505], [-1.033, 11.583, 15.146], [-3.414, 11.302, 15.124], [-1.506, 14.109, 15.57], [-3.906, 13.798, 15.502], [-6.305, 13.495, 15.57], [-1.944, 16.571, 15.004], [-4.382, 16.302, 15.123], [-6.764, 16.026, 15.149], [-9.208, 15.946, 14.918], [-4.752, 18.782, 15.505], [-7.212, 18.444, 15.496], [-9.566, 18.149, 15.558], [-11.907, 17.797, 15.401], [-7.609, 20.849, 15.399], [-9.95, 20.479, 15.562], [-0.601, 9.161, 15.497], [1.417, 11.636, 14.904], [-1.668, 7.751, 17.064], [0.338, 10.649, 17.042], [-2.036, 10.284, 17.064], [-0.128, 12.949, 17.068], [-2.518, 12.661, 17.076], [-4.894, 12.342, 17.039], [-0.514, 15.552, 17.059], [-2.919, 15.26, 17.037], [-5.293, 14.943, 17.074], [-7.684, 14.655, 17.067], [-3.396, 17.568, 17.058], [-5.775, 17.32, 17.065], [-8.148, 16.954, 17.042], [-10.521, 16.686, 17.095], [-6.146, 19.853, 17.063], [-8.531, 19.488, 17.166], [-10.987, 19.149, 17.167], [-8.996, 21.953, 17.094], [0.862, 14.415, 18.819], [-1.089, 11.656, 18.819], [-3.473, 11.349, 18.819], [-1.522, 14.108, 18.819], [-3.907, 13.802, 18.819], [-6.291, 13.495, 18.819], [-1.956, 16.56, 18.819], [-4.34, 16.254, 18.819], [-6.725, 15.947, 18.819], [-9.109, 15.641, 18.819], [-4.774, 18.706, 18.819], [-7.158, 18.4, 18.819], [-9.542, 18.093, 18.819], [-11.927, 17.787, 18.819], [-7.592, 20.852, 18.819], [-9.976, 20.546, 18.819], [-0.656, 9.204, 18.819], [1.295, 11.962, 18.819], [-1.631, 7.824, 20.553], [0.32, 10.583, 20.553], [-2.064, 10.276, 20.553], [-0.114, 13.035, 20.553], [-2.498, 12.729, 20.553], [-4.882, 12.422, 20.553], [-0.547, 15.488, 20.553], [-2.931, 15.181, 20.553], [-5.316, 14.874, 20.553], [-7.7, 14.568, 20.553], [-3.365, 17.633, 20.553], [-5.749, 17.327, 20.553], [-8.134, 17.02, 20.553], [-10.518, 16.714, 20.553], [-6.183, 19.779, 20.553], [-8.567, 19.473, 20.553], [-10.951, 19.166, 20.553], [-9.001, 21.925, 20.553]]}, "structure_relaxed_by_DFT": {"cell_angstrom": [[3.902, 5.518, 0.0], [-11.705, 11.035, 0.0], [0.0, 0.0, 26.053]], "elements": ["Ba", "Ba", "Ba", "Ba", "Ba", "O", "O", "O", "O", "O", "Ba", "Ba", "Ba", "Ba", "Ba", "O", "O", "O", "O", "O", "Ba", "Ba", "Ba", "Ba", "Ba", "O", "O", "O", "O", "O", "Ba", "Ba", "Ba", "Ba", "Ba", "O", "O", "O", "O", "O", "Ba", "Ba", "Ba", "Ba", "Ba", "O", "O", "O", "O", "O", "Ni", "Ni", "Ni", "Ni", "Ni", "Ni", "Ni", "Ni", "Ni", "Ni", "Ni", "Ni", "Ni", "Ni", "Ni", "Ni", "Ni", "Ni", "Ni", "Ni", "Ni", "Ni", "Ni", "Ni", "Ni", "Ni", "Ni", "Ni", "Ni", "Ni", "Ni", "Ni", "Ni", "Ni", "Ni", "Ni", "Ni", "Ni", "Ni", "Ni", "Ni", "Ni", "Ni", "Ni", "Ni", "Ni", "Ni", "Ni", "Ni", "Ni", "Ni", "Ni", "Ni", "Ni", "Ni", "Ni", "Ni", "Ni", "Ni", "Ni", "Ni", "Ni", "Ni", "Ni", "Ni", "Ni", "Ni", "Ni", "Ni", "Ni", "Ni", "Ni"], "positions_angstrom": [[-5.854, 13.855, 5.5], [-1.952, 8.338, 5.5], [-5.854, 8.338, 5.5], [1.949, 2.82, 5.5], [-1.952, 2.82, 5.5], [-5.854, 10.718, 5.7], [-1.952, 5.201, 5.7], [-1.952, 10.718, 5.7], [-9.756, 10.718, 5.7], [1.949, 5.201, 5.7], [-7.805, 11.044, 7.325], [-3.903, 5.526, 7.325], [-3.903, 11.044, 7.325], [-0.001, 0.008, 7.325], [-0.001, 5.526, 7.325], [-7.805, 13.78, 7.235], [-3.903, 8.262, 7.235], [-7.805, 8.262, 7.235], [-0.002, 2.745, 7.235], [-0.002, 8.262, 7.235], [-5.852, 13.794, 9.32], [-1.951, 8.277, 9.32], [-5.852, 8.277, 9.32], [1.951, 2.759, 9.32], [-1.951, 2.759, 9.32], [-5.852, 11.036, 9.32], [-1.951, 5.518, 9.32], [-5.852, 5.518, 9.32], [-9.754, 11.036, 9.32], [1.951, 5.518, 9.32], [-7.796, 10.992, 11.276], [-3.86, 5.605, 11.242], [-3.91, 11.08, 11.275], [-0.046, -0.083, 11.246], [0.002, 5.52, 11.417], [-7.811, 13.732, 11.152], [-3.894, 8.338, 11.151], [-7.803, 8.274, 11.151], [-0.033, 2.704, 11.22], [0.031, 8.328, 11.22], [-5.858, 13.722, 12.981], [-1.931, 8.546, 12.973], [-5.843, 8.349, 12.978], [1.933, 2.491, 12.973], [-1.951, 2.768, 12.99], [-5.854, 11.037, 13.099], [-2.076, 5.908, 13.032], [-2.158, 11.308, 13.575], [-9.536, 10.766, 13.578], [2.075, 5.122, 13.039], [0.837, 14.339, 15.532], [-0.994, 11.587, 15.164], [-3.4, 11.315, 15.127], [-1.511, 14.109, 15.599], [-3.902, 13.8, 15.53], [-6.296, 13.489, 15.598], [-1.948, 16.556, 15.038], [-4.395, 16.282, 15.129], [-6.8, 16.015, 15.162], [-9.234, 15.959, 14.886], [-4.743, 18.778, 15.534], [-7.193, 18.439, 15.526], [-9.54, 18.147, 15.565], [-11.892, 17.801, 15.438], [-7.622, 20.836, 15.437], [-9.972, 20.486, 15.568], [-0.614, 9.161, 15.527], [1.436, 11.63, 14.877], [-1.655, 7.751, 17.076], [0.337, 10.643, 17.075], [-2.041, 10.287, 17.068], [-0.12, 12.95, 17.09], [-2.51, 12.652, 17.08], [-4.882, 12.347, 17.061], [-0.521, 15.554, 17.079], [-2.924, 15.254, 17.06], [-5.296, 14.948, 17.079], [-7.687, 14.653, 17.087], [-3.384, 17.564, 17.08], [-5.766, 17.314, 17.068], [-8.143, 16.959, 17.074], [-10.513, 16.688, 17.106], [-6.152, 19.85, 17.075], [-8.541, 19.491, 17.173], [-10.971, 19.145, 17.175], [-8.999, 21.948, 17.107], [0.865, 14.414, 18.853], [-1.086, 11.655, 18.853], [-3.47, 11.348, 18.853], [-1.519, 14.107, 18.853], [-3.904, 13.801, 18.853], [-6.288, 13.494, 18.853], [-1.953, 16.56, 18.853], [-4.337, 16.253, 18.853], [-6.722, 15.946, 18.853], [-9.106, 15.64, 18.853], [-4.771, 18.705, 18.853], [-7.155, 18.399, 18.853], [-9.539, 18.092, 18.853], [-11.924, 17.786, 18.853], [-7.589, 20.851, 18.853], [-9.973, 20.545, 18.853], [-0.652, 9.203, 18.853], [1.298, 11.962, 18.853], [-1.628, 7.823, 20.586], [0.323, 10.582, 20.586], [-2.061, 10.276, 20.586], [-0.11, 13.034, 20.586], [-2.495, 12.728, 20.586], [-4.879, 12.421, 20.586], [-0.544, 15.487, 20.586], [-2.928, 15.18, 20.586], [-5.313, 14.874, 20.586], [-7.697, 14.567, 20.586], [-3.362, 17.632, 20.586], [-5.746, 17.326, 20.586], [-8.13, 17.019, 20.586], [-10.515, 16.713, 20.586], [-6.18, 19.778, 20.586], [-8.564, 19.472, 20.586], [-10.948, 19.165, 20.586], [-8.998, 21.924, 20.586]]}, "notes_on_the_results": {"warnings": ["The ceramic's top, from which the height is taken, is at its highest O, and 0.44 Å above the bare face's. Of the atoms in its outer 1 Å, 3 of 5 O have risen by 0.16 to 0.64 Å and 5 of 5 Ba have sunk by 0.15 to 0.17 Å. The rest have kept their heights within 0.1 Å."]}, "run_times": ["search of a film's placings with PET-MAD (122 atoms): 126 s on 16 vCPUs (AMD EPYC).", "r²SCAN+rVV10 relaxation of a slab (122 atoms): 291 s on 60 vCPUs (AMD EPYC).", "r²SCAN+rVV10 relaxation of a slab, 5 runs (50 to 72 atoms): 36 to 5,762 s each on 16 vCPUs (AMD EPYC, Intel Xeon).", "r²SCAN+rVV10 levels of a slab (122 atoms): 352 s on 60 vCPUs (Intel Xeon)."]}